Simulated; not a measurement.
{"formula": "Mn2Fe(CN)6", "space_group": "P-31m", "property": "lattice thermal conductivity", "of": {"temperature_K": 600}, "method": {"name": "the phonons' Boltzmann equation with three-phonon, four-phonon and isotope scattering but none by spins, and wave-like tunnelling between branches, on forces from r²SCAN", "program": "The DFT code, phono3py 4.13 and FourPhonon 1.3, with our own scripts for the force constants", "known_error": "In our tests near 300 K, some in PBEsol, crystals that were too anharmonic for this method or had imaginary modes came out at 0.3 to 4 times the measured value."}, "notes": ["The crystal is taken as perfectly ordered, and any mixing of its elements on one kind of site, as in a solid solution, would usually lower the conductivity, and greatly if their masses differ widely.", "The forces are those of the antiferromagnetic state that was calculated, at 0 K. Heat that the spins carry is left out, and so is their scattering of phonons. That scattering would lower the lattice's part, above all where the spins are disordered. In our test at 300 K, MnF₂, MnO and MnTe, and NiO and Fe₂O₃ with a U, came out at 0.7 to 1.4 times their measured conductivities, but Cr₂O₃ at 3.4 times.", "Wavevectors q are in the reciprocal axes of the conventional cell.", "The remaining notes are on the crystal's structure and ground state.", "r²SCAN can choose the wrong magnetic order, or give one to a crystal that really has none."], "caution": "Some of these results are doubtful; see the notes after them.", "values": {"conductivity_W_per_m_K": null}, "structure": {"cell": {"a": 5.982, "c": 6.433}, "sites": [["Mn", "2c", "1/3", "2/3", 0], ["Fe", "1b", 0, 0, 0.5], ["C", "6k", 0.2445, 0, 0.3215], ["N", "6k", 0.3826, 0, 0.1916]], "relaxed_in": "r²SCAN", "starting_structure": "a calculated one from the Open Quantum Materials Database"}, "ground_state": {"method": "r²SCAN", "program": "dft", "energy_above_hull_meV_per_atom": 191, "magnetic_order": "antiferromagnetic"}, "notes_on_the_results": {"notes": ["The conductivity isn't settled, since the calculation gives its phonons a mean width of 13.2% of their frequencies, which is too wide for the method, whose limit is 8%. That width may be the method's error, since the crystal has stiff bonds, with phonons up to 2138 cm⁻¹, and where such bonds swing, as in a molecular ion, this method can overstate four-phonon scattering. Without four-phonon scattering, whose calculated rates are unsure once they are so high, the mean width would be 4.4%. The fitted force constants give no imaginary phonon.", "The solution itself came to 1.64 W/(m K), as a mean over directions. That and the figures below may be far off, and count as no values. In our tests, crystals that were too anharmonic mostly came out at 0.4 to 0.9 times their measured conductivities, but CuI at 4 times. The force constants were fitted to the forces in 44 randomly displaced supercells, with Born charges found by perturbation theory with PBEsol+U, on the crystal as relaxed in that, with a U of 3.5 eV on Fe and 3.9 eV on Mn.", "By direction, the solution came to 1.60 W/(m K) in the plane of a and b, and 1.73 along c.", "The heat capacity is 2.60 MJ/(m³ K). In displacements as large as classical thermal motion's, the cubic forces are 22% of the harmonic ones. The strongest bonds set that figure, which says little of a loosely held atom. Over all the modes, most of which carry little heat, the phonons' widths are on average 13.2% of their frequencies, and would be 4.4% without four-phonon scattering. Four-phonon collisions make 45% of the scattering of those that carry the heat.", "Half of the heat is carried by phonons below 56 cm⁻¹, and nine tenths below 147, in a spectrum that reaches 2138 and whose widest gap runs from 651 to 2043. Half is carried by free paths of over 8.7 nm, in modes that hold 0.48% of the heat capacity. Half is carried by phonons that are faster than 3.3 km/s, and half by those that live longer than 2.2 ps. These medians follow whichever modes still carry the heat, so more scattering can raise them.", "By frequency, 27% of the heat is carried below 40 cm⁻¹, and from there, in steps of 20 cm⁻¹, the shares are 24, 19, 9, 7, 4, 4, 2 and 1%, with 4% above 200. By branch, counted from the lowest at each wavevector, the first 6 carry 27, 29, 26, 3, 2 and 3%, and the other 39 together 11%.", "These are the 8 modes with the largest shares of the heat on this mesh of 567 wavevectors, each with its number of equivalent wavevectors, its frequency, speed and lifetime, and their joint share: branch 3 at q = (1/9, 0, 0), ×6, 42 cm⁻¹, 5.8 km/s, 7.7 ps, 9.2%; branch 2 at q = (1/9, 0, 1/7), ×12, 38 cm⁻¹, 4.2 km/s, 6.0 ps, 7.0%; branch 2 at q = (1/9, 0, 0), ×6, 32 cm⁻¹, 4.4 km/s, 8.3 ps, 5.8%; branch 1 at q = (1/9, 0, 0), ×6, 20 cm⁻¹, 2.9 km/s, 17 ps, 5.0%; branch 1 at q = (1/9, 0, 1/7), ×12, 28 cm⁻¹, 2.7 km/s, 9.5 ps, 4.6%; branch 3 at q = (1/9, 0, 1/7), ×12, 70 cm⁻¹, 5.9 km/s, 1.5 ps, 3.5%; branch 3 at q = (1/9, 1/9, 0), ×6, 73 cm⁻¹, 5.7 km/s, 3.0 ps, 2.7%; branch 3 at q = (0, 0, 1/7), ×2, 49 cm⁻¹, 6.3 km/s, 4.0 ps, 2.2%. The modes nearest Γ also stand for the longer waves that the mesh misses, so their shares, and those of the lowest frequencies, depend on the mesh. The four-phonon rates are sampled at random, so the lifetime and share of a mode that is scattered mostly that way can be far off.", "It would be 67% higher without four-phonon scattering, the same with one isotope of each element, and the same by relaxation times. Tunnelling between modes gives 35% of it, or 0.58 W/(m K), which is left out of the shares of the heat above. Our own correction for the longest sound waves, which phono3py's mesh samples poorly, gives 11% of the conductivity. In grains of 100 nm, whose walls scatter every phonon, it is 1.48 W/(m K), or 90% as much. That includes 0.58 W/(m K) of tunnelling, which was calculated again with the walls' scattering added to the modes' widths. Of the heat in those grains, tunnelling aside, half is carried below 68 cm⁻¹ and nine tenths below 154, and the lowest three branches carry 78%. With tunnelling, the conductivity within such a grain is 1.42 W/(m K) along a, 1.42 along b and 1.60 along c. Tunnelling isn't calculated again for the mean values without four-phonon scattering and with one isotope of each element, but is held at 0.58 W/(m K).", "By the fitted force constants, the lowest optical mode at Γ is 123 cm⁻¹, moving the atoms mostly along c, with 88% of its kinetic energy on Mn; and the lowest mode of the waves that double the cell, at L, is 72 cm⁻¹, with 45% of its kinetic energy on Mn, 23% on N, 16% on Fe and 16% on C. A mode can be low because its atoms are heavy, so these shares needn't show which atom is held most loosely.", "At 600 K its phonons are strongly damped. Heat then also shifts their frequencies, which is left out, and can change the value by a third or more. The widths and the four-phonon share may be too high, and the conductivity too low, since the crystal has stiff bonds, with phonons up to 2138 cm⁻¹, and where such bonds swing, as in a molecular ion, this method can overstate four-phonon scattering.", "A separate calculation of its harmonic spectrum, by frozen waves, found no imaginary mode at its own wavevectors.", "The remaining notes are on the crystal's structure and ground state.", "Without a U, the gap in r²SCAN of a compound with moments on an open d shell can be several times too narrow."]}, "run_times": {"this_property": ["Drawing of randomly displaced supercells: 2 s on 4 vCPUs (AMD EPYC).", "r²SCAN single point, 48 runs (spin-polarised): from 10 s (90 atoms, 2 k-points) to 85 s (150 atoms, 6 k-points) on 16 vCPUs (AMD EPYC), summing to 23 min.", "PBEsol+U single point (30 atoms, 32 k-points, spin-polarised): 17 s on 4 vCPUs (AMD EPYC).", "PBEsol+U single point (30 atoms, 108 k-points, spin-polarised): 16 s on 16 vCPUs (AMD EPYC).", "PBEsol+U relaxation (30 atoms, 32 k-points, spin-polarised, 6 steps): 19 s on 16 vCPUs (AMD EPYC).", "PBEsol+U single point with band energies, 2 runs (30 atoms, 108 k-points, spin-polarised): 11 s (bands at 22 k-points) and 18 s (bands at 38 k-points) on 16 vCPUs (AMD EPYC).", "PBEsol+U DFPT permittivity and Born charges with their ground state (30 atoms, 32 k-points, spin-polarised): 2.1 min on 16 vCPUs (AMD EPYC).", "phono3py and FourPhonon, phonon Boltzmann transport with three-phonon scattering and randomly sampled four-phonon processes, after a fit of force constants to given forces (15 atoms, 567 three-phonon q-points): 4.7 min on 16 vCPUs (AMD EPYC).", "Together these used 8.2 vCPU-hours."]}}